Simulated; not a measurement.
{"formula": "AlPSe4", "space_group": "I222", "property": "relaxed structure and formation energy", "method": {"name": "r²SCAN+rVV10", "program": "dft", "known_error": "On crystals of molecules or chains in our tests, it missed measured formation enthalpies by 0.07 eV per atom and volumes by 3% on average. Its competing phases and elements may have used any of our builds. Put on one zero, their energies agreed within 0.13 meV per atom in nine of ten, but about one magnetic run in fifty ended in another state."}, "notes": ["A learned potential took the relaxation's first steps, and DFT finished it. No distortion of lower symmetry was looked for, except any that an order of spins or orbitals brings, so the crystal may be unstable against one.", "The hull is built from a list of measured and predicted phases of these elements, in the same method. Most of those were relaxed by a learned potential and then loosely by DFT, which in a few left the potential's cell as it was.", "Through its 4 Se, Al shares edges with 2 P. Through its 4 Se, P shares edges with 2 Al.", "The formation energy is relative to fcc Al, black P (measured enthalpies usually start from red P or else from white P, which lies higher) and trigonal Se.", "The gap in r²SCAN+rVV10 is typically 20 to 30% too narrow, by our tests."], "structure": {"cell": {"a": 5.965, "b": 6.012, "c": 9.348}, "sites": [["Al", "2a", 0, 0, 0], ["P", "2b", 0.5, 0, 0], ["Se", "8k", 0.2274, 0.287, 0.371]], "relaxed_in": "r²SCAN+rVV10", "before_relaxation": {"source": "a guess, made by putting other elements into another crystal's structure, and relaxing or resizing it with learned potentials", "space_group": "I222", "cell": {"a": 6.004, "b": 6.31, "c": 9.644}, "sites": [["Al", "2a", 0, 0, 0], ["P", "2b", 0.5, 0, 0], ["Se", "8k", 0.2276, 0.2995, 0.3745]]}}, "values": {"formation_energy_eV_per_atom": -0.453, "energy_above_hull_meV_per_atom": 18, "cohesive_energy_eV_per_atom": 3.47, "band_gap_eV": 1.56, "gap_is_direct": false, "least_direct_gap_eV": 1.74, "density_g_per_cm3": 3.7, "volume_Å3_per_atom": 27.93, "magnetic_order": "none", "dimensions_of_bonding": 1, "is_polar": false, "nearest_neighbours_Å": {"P–Se": 2.22, "Al–Se": 2.4}, "neighbours": {"Al": "4 Se at 2.40 Å [AlSe₄ tetrahedron, angles 95 to 120°]", "P": "4 Se at 2.22 Å", "Se": "1 P at 2.22 Å and 1 Al at 2.40 Å (P–Se–Al 80°)"}, "lowest_mixture_of_other_formulas": [{"formula": "Al2Se3", "space_group": "Pnma", "share_of_atoms": 0.417, "formation_energy_eV_per_atom": -0.996, "structure_is_by_analogy": true}, {"formula": "P2Se7", "space_group": "P-1", "share_of_atoms": 0.375, "formation_energy_eV_per_atom": -0.041, "structure_is_by_analogy": true}, {"formula": "P2Se3", "space_group": "P2_1/c", "share_of_atoms": 0.208, "formation_energy_eV_per_atom": -0.069, "structure_is_by_analogy": true}], "energy_above_that_mixture_meV_per_atom": -9}, "notes_on_the_results": {"notes": ["The strongest bonds, judged by their lengths, form chains, and the shortest contact between those is Se–Se at 3.77 Å.", "The crystal lies 18 meV per atom above another structure of this formula, one built by analogy with a form of AlPS₄, in space group P-42c. That structure has a formation energy of −0.471 eV per atom and 27.5 Å³ per atom, and is listed with 12 atoms in its primitive cell. On its own mesh of k-points, that structure's gap is 1.8 eV in r²SCAN+rVV10.", "The Al₂Se₃ in the mixture lies 5 meV per atom below a measured form, which is in space group Cc (COD 2310488).", "No moments survive from a start with parallel spins.", "The band gap is indirect, from a point near k = (0, 0.62, 0) to the zone-boundary point k = (0, 0, 1). The least direct gap lies at the zone-boundary point k = (0, 0, 1). Here k is in the reciprocal axes of the conventional cell."]}, "run_times": {"relaxation_and_ground_state": ["The learned potential PET-MAD, first guess at the structure, which DFT may not use (6 atoms): 14 s on 4 vCPUs (AMD EPYC).", "r²SCAN+rVV10 single point (6 atoms, 48 k-points, spin-polarised): 8 s on 4 vCPUs (AMD EPYC).", "r²SCAN+rVV10 relaxation (6 atoms, 48 k-points, 7 steps): 13 s on 4 vCPUs (AMD EPYC).", "r²SCAN+rVV10 relaxation (6 atoms, 245 k-points, 5 steps): 9 s on 16 vCPUs (AMD EPYC).", "r²SCAN+rVV10 single point with band energies, 2 runs (6 atoms, 72 k-points): 12 s (bands at 11 k-points) and 25 s (bands at 78 k-points) on 4 vCPUs (AMD EPYC).", "Together these used 7.2 vCPU-minutes."]}}